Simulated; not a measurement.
{"formula": "MoCrB", "space_group": "I4/mcm", "property": "random alloy", "of": {"alloy": "(Mo1-xCrx)2B", "x": 0.5}, "method": {"name": "r²SCAN on a special quasirandom cell of 48 atoms, at 0 K and without the entropy of mixing", "program": "The DFT code, and icet 4.0 for the arrangement", "known_error": "We have no test on such alloys, and in our tests on eight alloys of two metals, the mixing energy missed the measured or fitted one by 17 meV per atom on average, and by 48 in Cu–Au."}, "notes": ["Neither end member was found to have moments, and the cell was calculated without spin.", "The formation energy is relative to antiferromagnetic bcc Cr, bcc Mo and α-rhombohedral B.", "r²SCAN puts the magnetic metals Cr, Fe and Co too low in energy beside many of their compounds, so one that has been made can seem unstable, most of all where that element is among its competing phases. In our tests, the formation energies of CoSb, Co₂P, Zr₂Co, HfCo₂, FeGe, FeSi and Cr₃Si lay about 0.1 to 0.2 eV per atom above measured ones, but those of Pt's alloys with Cr or Fe (CrPt₃, FePt, FePt₃ and Fe₃Pt) lay about as far below."], "caution": "Some of these results are doubtful; see the notes after them.", "values": {"mixing_energy_meV_per_atom": 58.9, "interaction_parameter_eV_per_shared_site": 0.354, "formation_energy_eV_per_atom": -0.213, "density_g_per_cm3": 8.15, "volume_Å3_per_atom": 10.78, "volume_above_vegards_law_percent": 1.5}, "structure": {"cell": {"a": 5.343, "c": 4.53}, "sites": [[{"Mo": 0.5, "Cr": 0.5}, "8h", 0.1689, 0.6689, 0], ["B", "4a", 0, 0, 0.25]], "relaxed_in": "r²SCAN", "starting_structure": "one between the relaxed Mo2B and Cr2B, both begun in the structure of Mo2B, which is a measured one from the Crystallography Open Database"}, "ground_state": {"method": "r²SCAN", "program": "dft", "energy_above_hull_meV_per_atom": 144}, "notes_on_the_results": {"notes": ["By a learned potential, Mo2B would distort in this structure and gain 10 meV per atom. Its energy and volume leave that out, while the alloy's cell was free to distort, so the mixing energy may be too low, and the departure from Vegard's law may be the distortion's.", "By a learned potential, Cr2B would distort in this structure and gain 5 meV per atom. Its energy and volume leave that out, while the alloy's cell was free to distort, so the mixing energy may be too low, and the departure from Vegard's law may be the distortion's.", "Among measured and predicted phases the hull is of Mo2CrB2 (P4/mbm) and Cr, and lies 85 meV per atom below the end members in this structure, from which the mixing energy is taken.", "The mixing energy takes the end members on the cell's own k-points, and would be 59.1 meV per atom with them on their usual meshes. In our tests on small cells of metals, the k-points left errors of up to 4 meV per atom in the mixing energy.", "The structure is the supercell's average, in Mo2B's symmetry, and the atoms lie up to 0.24 Å from its sites. A learned potential took the relaxation's first steps, and DFT finished it.", "Another structure of this formula, one from OQMD in space group Pnma, lies 109 meV per atom below the crystal. That structure has a formation energy of −0.321 eV per atom and 10.7 Å³ per atom, and is listed with 12 atoms in its primitive cell. On its own mesh of k-points, that structure's gap is zero in r²SCAN."]}, "run_times": {"this_property": ["r²SCAN single point, 11 runs: from 4 s (6 atoms, 8×8×8 k-mesh, light settings) to 12 s (12 atoms, 256 k-points, spin-polarised, light settings) on 4 vCPUs (AMD EPYC), summing to 82 s.", "r²SCAN relaxation (6 atoms, 8×8×8 k-mesh, 5 steps): 7 s on 4 vCPUs (AMD EPYC).", "r²SCAN relaxation (6 atoms, 11×11×11 k-mesh, 4 steps): 6 s on 16 vCPUs (AMD EPYC).", "r²SCAN single point with band energies (6 atoms, 9×9×9 k-mesh, bands at 248 k-points): 8 s on 4 vCPUs (AMD EPYC).", "The learned potential PET-OMat, first guess at the structure, which DFT may not use (6 atoms): 9 s on 4 vCPUs (AMD EPYC).", "r²SCAN single point, 20 runs: from 4 s (6 atoms, 720 k-points, light settings) to 18 s (6 atoms, 8×8×8 k-mesh, spin-polarised, light settings) on 4 vCPUs, summing to 3.7 min.", "r²SCAN single point (48 atoms, 6×6×6 k-mesh): 4.0 min on 16 vCPUs (Intel Xeon).", "r²SCAN relaxation, 2 runs (6 atoms, 9×9×9 k-mesh): 8 s (4 steps) and 12 s (8 steps) on 4 vCPUs.", "r²SCAN relaxation, 5 runs: from 13 s (12 atoms, 300 k-points, spin-polarised, 9 steps) to 3.1 min (48 atoms, 96 k-points, 5 steps) on 16 vCPUs (Intel Xeon), summing to 4.8 min.", "r²SCAN single point with band energies (6 atoms, 768 k-points, bands at 349 k-points): 17 s on 4 vCPUs (Intel Xeon).", "The learned potential PET-MAD, relaxations of the shaken end members, with the choice of their supercell (48 atoms): 46 s on 4 vCPUs (AMD EPYC).", "icet and the learned potential PET-MAD, search for a special quasirandom structure, and its relaxation to start DFT from (48 atoms): 25 s on 4 vCPUs (Intel Xeon).", "Together these used 2.8 vCPU-hours.", "Its runs, timed or not, include those on its pure end members."]}}